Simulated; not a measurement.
{"formula": "TiSeS", "space_group": "P3m1", "property": "optical response and colour of a metal", "method": {"name": "r²SCAN+rVV10", "program": "dft", "known_error": "In our tests on 21 metals, its reflectance near 633 nm missed the measured one by 4 percentage points in the median, but by 19 to 28 in copper, TiN and AuAl₂, and in an earlier test by 38 in VN."}, "notes": ["The spectrum is that of independent particles, without local fields or spin–orbit coupling. The free electrons' damping isn't calculated, but taken as 0.1 eV. The transitions between bands are smeared by 0.1 eV, and their lifetimes, which would smooth peaks and dips, are left out.", "A reflectance is a flat surface's at normal incidence, and the colour is that of its mirror reflection in daylight. They and ε are means over polarisations. The film is free-standing and has that mean ε, and the sunlight is AM1.5G. The sphere is far smaller than the wavelength, and a value for a range is a mean over photon energy. The dip is the lowest clear local minimum from 390 to 750 nm, and its place is only rough.", "Local fields would change ε most for light polarised perpendicular to its layers."], "caution": "Some of these results are doubtful; see the notes after them.", "values": {"unscreened_plasma_energy_of_free_electrons_eV": null, "polarisation_of_plasmon_and_onset": "none, as they are those of the mean ε", "lowest_plasmon_eV": null, "interband_onset_eV": 0.32, "reflectance_percent": {"450 nm": 27, "550 nm": 39, "633 nm": 52, "650 nm": 53}, "permittivity_at_633_nm": {"ε1": -3.1, "ε2": 13}, "dip_in_reflectance": {"wavelength_nm": 480, "reflectance_percent": 25}, "interband_ε2": {"0.5 eV": 8.0, "0.75 eV": 10, "1 eV": 10, "1.25 eV": 12, "1.5 eV": 23, "2 eV": 12, "3 eV": 6.5, "5 eV": 9.4}, "plasmonic_quality_−ε1/ε2_at_633_nm": 0.23, "colour_CIELAB": {"L*": 69, "a*": 10, "b*": 17, "C*": 20}, "sunlight_absorbed_by_an_opaque_piece_percent": 58, "daylight_through_a_10_nm_film_percent": 49, "width_of_hyperbolic_range_eV": 0.0, "absorption_of_a_small_sphere_in_water_um2_per_um3": {"400 to 700 nm": 16, "700 to 1350 nm": 3.1}, "mean_interband_ε2_from_800_to_2500_nm": 13}, "structure": {"cell": {"a": 3.476, "c": 5.932}, "sites": [["Ti", "1a", 0, 0, 0], ["Se", "1b", "1/3", "2/3", 0.268], ["S", "1c", "2/3", "1/3", 0.7752]], "relaxed_in": "r²SCAN+rVV10", "starting_structure": "a calculated one from the Materials Project"}, "ground_state": {"method": "r²SCAN+rVV10", "program": "dft", "energy_above_hull_meV_per_atom": 0, "magnetic_order": "none"}, "notes_on_the_results": {"notes": ["In this method it is a semimetal, whose few free carriers depend on how the Fermi level is smeared. Their plasma energy comes out about 1.1 eV (1.3 across c and 0.4 along c), which is too rough to count as a value, and the plasmon gets none either.", "Up to 8 eV, the mean ε₂ of the transitions between bands has local peaks of 24 at 1.6 eV and 12 at 4.6 eV. It first reaches 1 at 0.32 eV.", "At 633 nm, by axis, ε is −8.1 + 16i across c and 7.0 + 7.7i along c. Depending on the polarisation, it reflects 62% across c and 32% along c, a contrast of 30 points.", "Between 0.5 and 5 eV, a small sphere of it in water absorbs with its most prominent peak at 2.31 eV, where its cross-section for each volume is 25 μm² per μm³ and ε is −1.0 + 6.7i for the polarisation that absorbs most. By 5 eV that cross-section has risen further, to 56. The sphere's plasmon needs ε₁ near −3.5 and a small ε₂.", "From 5.49 eV to 6.31 eV, ε₁ is negative for one polarisation and positive for another, and that is the widest of several such stretches. But to count as hyperbolic it has to be larger in size than ε₂ in both, and no such range is 0.05 eV wide. Within that stretch it comes nearest at 5.68 eV, where ε is −1.5 + 4.0i across c and 0.75 + 5.6i along c.", "The remaining notes are on the crystal's structure and ground state.", "The ground state's bands, in r²SCAN+rVV10, touch or overlap only slightly, and that functional can close a real gap."]}, "run_times": {"this_property": ["r²SCAN+rVV10 single point with independent-particle optics (3 atoms, 1,125 k-points, 24 empty bands): 20 min on 4 vCPUs (AMD EPYC)."]}}